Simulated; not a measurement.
{"formula": "AgMn(SO4)2", "space_group": "C2/m", "property": "band gap and magnetic moments under pressure", "method": {"name": "r²SCAN+U (U = 1.7 eV on Mn), from cells of slightly less and more volume with the shape and atoms relaxed, at 0 K", "program": "dft", "known_error": "In our tests of r²SCAN on nine mostly stiff crystals without moments, the gap's dE/d ln V was on average 1.0 eV from the measured one and its dE/dP 7 meV per GPa, though a soft crystal's error per GPa can be many times that, and those tests say nothing of a magnet's slopes."}, "notes": ["The remaining notes are on the crystal's structure and ground state.", "In our tests on oxides, the gap in r²SCAN with a U missed measured ones by 0.5 eV on average, and was about as often too wide as too narrow.", "r²SCAN+U can choose the wrong magnetic order, or give one to a crystal that really has none."], "caution": "Some of these results are doubtful; see the notes after them.", "values": {"gap_slope_with_pressure_meV_per_GPa": null, "gap_slope_with_log_volume_eV": null, "least_direct_gap_slope_with_log_volume_eV": null, "log_moment_slope_with_log_volume": null, "hydrostatic_bulk_modulus_GPa": null}, "structure": {"cell": {"a": 7.856, "b": 5.299, "c": 7.243, "beta": 93.5}, "sites": [["Ag", "2a", 0, 0, 0], ["Mn", "2c", 0, 0, 0.5], ["S", "4i", 0.3628, 0, 0.7221], ["O", "4i", 0.2381, 0, 0.5562], ["O", "4i", 0.2833, 0, 0.8966], ["O", "8j", 0.029, 0.2715, 0.2945]], "relaxed_in": "r²SCAN+U (U = 1.7 eV on Mn)", "starting_structure": "a calculated one, made by putting other elements into a structure from the Materials Project or the Crystallography Open Database and relaxing it with the learned potential PET-OMat"}, "ground_state": {"method": "r²SCAN+U", "program": "dft", "energy_above_hull_meV_per_atom": 0, "band_gap_eV": 0.45, "magnetic_order": "antiferromagnetic"}, "notes_on_the_results": {"notes": ["Under pressure the cell has a strain that costs next to nothing, so no slope is given.", "Its elastic constants didn't settle whether the structure is mechanically stable, and these results are for it with its symmetry kept."]}, "run_times": {"this_property": ["r²SCAN+U relaxation in a fixed cell, 7 runs (24 atoms, 160 k-points, spin-polarised): from 1.7 min (10 steps) to 10 min (12 steps) on 16 vCPUs, summing to 36 min."]}}